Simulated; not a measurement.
{"formula": "Hg2Ge2AsP3", "space_group": "C2", "property": "point defect", "of": {"defect": "Ge on Hg's site"}, "method": {"name": "HSE06 supercell at one k-point, with the atoms held where r²SCAN left them after a search in PBEsol, and corrected for its size", "program": "VASP 6.6.1, with our DFT code for the band gap and the permittivities, and pydefect 0.10.1 for the correction", "known_error": "This sort of defect wasn't checked systematically, but donors' levels deeper than 0.1 eV were 0.3 eV from measured ones on average, and anion vacancies' 0.5 eV; those tests had no host whose gap r²SCAN closes."}, "notes": ["Charges from +2 to −2 were calculated, in a supercell of 48 atoms whose images lie 10.7 Å apart. There, at one mean-value k-point, away from Γ, VASP relaxed 19 defect structures with PBEsol, and then, with r²SCAN, the best at each charge that the defect held. A relaxation stops, often at its first step in the second functional, once it is predicted to gain under 4 meV more in the first or 8 meV in the second, and that gain is counted. One that runs out of steps may have up to 50 meV left. The size correction (after Kumagai and Oba) uses a static permittivity of 19 to 21 by axis, from our DFT code's perturbation theory with r²SCAN. That functional gives this crystal a direct gap of only 0.09 eV, so the permittivity is a rough one, from a coarse k-mesh that avoids the points of high symmetry.", "A shallow level's depth isn't the hybrid's own, since the model takes its mass and permittivity from the study in r²SCAN.", "The remaining notes are on the crystal's structure and ground state.", "The ground state's two gaps alone don't show whether spin–orbit coupling has inverted the bands."], "caution": "Some of these results are doubtful; see the notes after them.", "structure": {"cell": {"a": 12.421, "b": 5.773, "c": 5.803, "beta": 117.37}, "sites": [["Hg", "4c", 0.1303, 0, 0.8684], ["Ge", "4c", 0.1263, 0.4854, 0.38], ["As", "2a", 0, 0.7164, 0], ["P", "2b", 0, 0.2701, 0.5], ["P", "4c", 0.2494, 0.2365, 0.282]], "relaxed_in": "r²SCAN", "starting_structure": "a calculated one from the Open Quantum Materials Database"}, "values": {"host_band_gap_eV": 0.49, "stable_charges": [2, 1, 0], "transition_levels": [{"charges": "+2/+1", "above_valence_band_eV": 0.49, "below_conduction_band_eV": 0.0, "kind": "shallow donor"}, {"charges": "+1/0", "above_valence_band_eV": 0.49, "below_conduction_band_eV": 0.0, "kind": "shallow donor"}]}, "ground_state": {"method": "r²SCAN", "program": "our DFT code", "energy_above_hull_meV_per_atom": 22, "magnetic_order": "none"}, "notes_on_the_results": {"notes": ["VASP then ran HSE06 on three of the defect's structures and on the perfect cell, with the atoms held. Those are the states that were stable in r²SCAN or might become so, and the hybrid hasn't tested any other charge. The valence-band top is the perfect cell's highest level, moved by r²SCAN's step from its k-point to the true top, and the gap of 0.5 eV is HSE06's by our DFT code. Spin–orbit coupling is left out, and may narrow that gap by up to a few tenths of an eV.", "As the Fermi level rises through the gap, the defect's charge goes from +2 to +1, then 0. (+2/+1) is shallow: no deeper state of its electron was found, and a hydrogen-like model with a calculated band mass of 0.056 free-electron masses binds it by under 0.01 eV. (+1/0) is shallow: no deeper state of its electron was found, and a hydrogen-like model with a calculated band mass of 0.056 free-electron masses binds it by under 0.01 eV. No negative state was found to be stable in the gap.", "Counting from the valence-band top, the study from r²SCAN's energies, in the same gap, has (+2/+1) shallow, under 0.01 eV from the conduction-band bottom by a hydrogen-like model; (+1/0) shallow, under 0.01 eV from the conduction-band bottom by a hydrogen-like model.", "At a charge of +2, it has 3 P at 2.42 Å and 1 As at 2.50 Å, where Hg had 3 P at 2.55 Å and 1 As at 2.65 Å.", "With so narrow a gap in r²SCAN the bands are far from parabolic, so the band mass is rough, and so is a shallow level's depth. Only the nearest neighbours are listed, so longer bonds may be left out.", "The remaining notes are on the crystal's structure and ground state.", "In r²SCAN, a gap as narrow as this crystal's is often half the real one, or less."]}, "run_times": {"this_property": ["Our DFT code, r²SCAN single point (8 atoms, 48 k-points): 9 s on 4 vCPUs (Intel Xeon Platinum 8488C).", "Our DFT code, HSE06 single point (8 atoms, 75 k-points): 58 s on 16 vCPUs (AMD EPYC).", "Our DFT code, HSE06 single point with band energies (8 atoms, 75 k-points, bands at 5 k-points): 1.8 min on 16 vCPUs (AMD EPYC).", "Our DFT code, r²SCAN single point with band energies (8 atoms, 5×5×5 k-mesh, bands at 4 k-points): 12 s on 4 vCPUs (AMD EPYC).", "Our DFT code, r²SCAN DFPT permittivity and Born charges with their ground state (8 atoms, 50 k-points): 1.9 min on 16 vCPUs (AMD EPYC).", "Our DFT code, r²SCAN DFPT Γ-point phonons with their ground state (8 atoms, 50 k-points): 11 min on 16 vCPUs (AMD EPYC).", "pydefect, finite-size charge corrections, 20 runs: 2 to 3 s each on 4 vCPUs (AMD EPYC), summing to 44 s.", "Its runs, timed or not, include those on the perfect crystal, and the semilocal search for the defect's structures."]}}